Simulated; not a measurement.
{"material": "amorphous SiO₂/largely crystalline HfO₂ with an oxide layer of W", "family": "dipole layers between amorphous silica and largely crystalline hafnia", "design": {"dopant": "W", "codopant": null, "share": 50}, "added_cations_1e14_per_cm2": {"W": 7.26}, "method": "Learned potentials made this structure. NEP89 quenched the two films, and PET-MAD relaxed them, and then, with every mass set to 25 u, melted the middle of the stack at 5000 K, held it at 3200 K for 4.5 ps, cooled it to 1400 K in 9 ps and then to 100 K, and relaxed it. r²SCAN at 500 eV (PAW, Γ point, dipole correction) then relaxed it for up to 12 steps, towards 0.12 eV/Å. Atoms tagged 0 stayed where the potentials put them, and those tagged 2 moved as one body. The undoped stacks' and crystalline oxides' values were calculated beforehand in the DFT code, with the same PAW files. A threshold shift is the vacuum step of a blank, which is the same stack with a layer of HfO₂, less this stack's.", "check_against_measurements": "This method missed its check: for six elements, differences between mean shifts were 0.32 V off, where 0.25 was allowed and predicting no change gives 0.44. That supports a large change's direction, and not its size. The other quantities are unchecked. No measured shift was compared for W.", "limits": "There is no silicon channel, gate metal or fixed charge, and the layer was put at the interface by hand. The potentials have no explicit long-range electrostatics. PET-MAD's energies favour large dipoles more than r²SCAN's do, so it probably exaggerates differences between layers. The slab's free faces can set its gap. The melt's height is fixed by an assumed volume for each oxide, which the added thickness mostly repeats.", "note": "This is one small glass. Its step scatters from glass to glass by 0.6 to 1.2 V, depending on the layer, so only the mean of many is a prediction. A state's shares are as the DFT code divides it among the atoms, and another division would give other shares.", "zero_of_the_shifts": "The blank only adds HfO₂ to HfO₂, which should shift nothing, yet its vacuum step lies 0.26 ± 0.05 V from that of the stack with no layer, for an unknown cause. So the zero of these shifts is unsure by about that much, and those from the blank were mostly more negative than the measured ones. This layer's mean shift is negative from the blank and positive from the stack with no layer, so the calculation doesn't show which way it moves a threshold.", "threshold_shift_of_all_cells_V": {"mean": -0.239, "standard_error": 0.08, "cells": 127, "mean_from_the_stack_with_no_layer": 0.022}, "r2SCAN": {"vacuum_step_hafnia_less_silica_eV": -1.531, "slab_gap_eV": 3.09, "highest_filled_state_shares": {"O": 0.95, "Si": 0.0, "Hf": 0.04, "W": 0.0}, "lowest_empty_state_shares": {"O": 0.41, "Si": 0.01, "Hf": 0.01, "W": 0.58}, "threshold_shift_V": -0.144, "largest_force_left_eV_per_angstrom": 0.074, "dopants": {"W": {"effective_coordination_number": 4.21, "oxygen_bond_angstrom": 1.818, "share_of_its_oxygens_on_Si": 0.3, "share_of_its_oxygens_on_Hf": 0.36}}, "Si_O_Si_bridges": 42, "oxygens_on_one_Si": 12, "O_O_bonds": 0}, "structure_from_the_learned_potentials": {"cell_angstrom": [10.5, 10.5, 31.0], "elements": "O O O Si O O O Si Si Si O O O O Si O O O O O O O O O O Si Si O O O Si Si O Si O O Si O O O Si Si Si O Si O O Si O O O O O O O O Si O Si O O Si Si O Si O Si Si O Si O O O Hf O O Hf O O Hf O O O Hf O O Hf Hf Hf O O Hf Hf O O O Hf Hf O O O O O O O Hf O Hf Hf Hf O O O O O O O Hf O O Hf O O Hf O Hf O O O Hf Hf O Hf O O O O O O O O Hf Hf O W O O O O O O W O O O W O W O W O W O W W O O O O O O O O O O O", "tags": "10011101101011011000001010011010111000100000101001110010001011000011011122122111111212222111221121222212211112121222111122112111111121211222212111111111111111111111111111111111", "positions_angstrom": [[1.52, 0.807, 19.903], [8.244, 7.063, 5.227], [1.873, 1.411, 7.046], [2.058, 4.433, 10.852], [3.461, 6.419, 13.63], [2.031, 5.945, 10.195], [1.326, 9.439, 7.315], [7.331, 6.366, 11.048], [10.028, 2.817, 9.657], [7.905, 9.722, 8.522], [7.423, 2.624, 12.242], [9.821, 8.393, 6.505], [6.667, 7.844, 11.349], [1.13, 2.218, 13.503], [4.308, 3.884, 6.435], [1.977, 0.294, 11.974], [5.848, 3.114, 10.18], [9.495, 9.501, 8.852], [7.973, 9.884, 5.311], [5.726, 4.216, 5.712], [7.394, 2.097, 5.579], [3.8, 10.243, 7.54], [9.68, 0.862, 12.506], [7.485, 3.846, 7.628], [7.505, 6.004, 9.46], [7.238, 3.66, 6.015], [0.405, 1.994, 6.795], [0.91, 3.312, 10.41], [6.465, 5.165, 11.728], [1.698, 5.361, 7.782], [10.049, 5.731, 16.833], [2.68, 9.256, 8.163], [3.486, 3.9, 10.412], [3.023, 9.678, 11.309], [8.992, 1.776, 10.35], [7.784, 0.582, 7.641], [1.443, 4.853, 6.251], [3.001, 4.612, 5.741], [4.868, 3.43, 12.727], [8.394, 4.509, 5.237], [8.338, 4.94, 8.486], [3.43, 1.327, 7.436], [1.965, 6.646, 8.721], [0.536, 7.417, 8.778], [6.295, 9.457, 11.138], [4.382, 4.26, 8.039], [9.28, 4.232, 9.546], [0.031, 8.687, 7.908], [7.431, 8.528, 7.484], [2.531, 9.597, 9.757], [4.684, 9.809, 11.325], [9.866, 9.079, 16.519], [0.649, 3.451, 6.158], [0.347, 5.81, 5.448], [6.744, 9.737, 9.607], [4.195, 2.248, 6.348], [9.213, 5.822, 5.763], [9.158, 5.789, 7.39], [6.175, 3.558, 11.732], [9.852, 1.128, 5.915], [0.566, 10.248, 14.226], [0.737, 0.746, 12.949], [8.248, 0.815, 6.087], [3.086, 7.684, 8.102], [8.273, 8.459, 6.068], [10.147, 2.132, 8.191], [2.197, 7.39, 13.345], [4.458, 3.292, 9.346], [3.798, 1.894, 8.908], [8.312, 1.315, 11.758], [2.677, 8.346, 12.144], [10.17, 4.421, 13.844], [9.206, 1.0, 23.498], [5.283, 9.837, 24.198], [4.799, 6.141, 21.692], [4.009, 2.694, 25.396], [5.482, 6.157, 23.886], [3.468, 3.52, 17.617], [9.558, 7.908, 23.129], [3.374, 4.575, 21.363], [1.863, 8.12, 14.772], [6.201, 2.573, 18.205], [8.464, 5.606, 17.046], [2.902, 7.72, 25.142], [8.928, 2.291, 18.063], [1.114, 4.37, 23.703], [5.376, 2.624, 23.856], [7.836, 0.957, 25.034], [0.445, 6.366, 23.686], [2.312, 4.506, 12.437], [0.609, 2.2, 21.923], [5.813, 6.244, 19.784], [2.662, 4.373, 25.005], [3.463, 9.675, 25.591], [9.027, 3.82, 23.268], [7.276, 6.765, 22.878], [0.044, 2.568, 23.962], [2.299, 0.797, 21.789], [6.082, 8.105, 24.687], [6.931, 5.945, 25.383], [3.868, 4.277, 23.36], [6.397, 4.343, 23.479], [5.824, 2.37, 21.734], [8.796, 9.478, 24.996], [1.208, 8.315, 24.233], [0.592, 6.221, 20.061], [0.742, 9.832, 21.71], [10.282, 2.18, 20.01], [7.438, 0.862, 21.365], [8.057, 7.579, 24.557], [10.302, 6.612, 15.437], [9.205, 2.627, 25.515], [7.652, 5.726, 20.342], [1.531, 2.703, 25.568], [1.633, 6.128, 25.447], [1.186, 0.711, 24.027], [3.52, 9.746, 21.459], [8.69, 4.462, 21.376], [6.445, 8.023, 20.31], [2.282, 5.019, 19.582], [10.294, 9.807, 23.434], [3.936, 7.747, 23.484], [2.092, 6.232, 21.898], [4.998, 2.156, 19.888], [6.22, 0.014, 25.773], [0.346, 9.511, 19.662], [9.979, 5.973, 21.824], [9.649, 7.905, 19.972], [5.477, 5.585, 17.766], [3.366, 7.782, 21.18], [8.138, 7.761, 21.297], [6.212, 0.57, 19.946], [7.968, 4.271, 24.881], [0.271, 6.323, 18.103], [6.499, 0.896, 23.469], [7.957, 9.572, 22.119], [9.337, 0.336, 20.013], [6.73, 2.71, 25.364], [9.361, 6.003, 24.893], [3.886, 0.898, 23.52], [4.087, 5.985, 25.405], [6.736, 5.654, 16.063], [2.762, 1.093, 25.166], [4.816, 4.291, 19.947], [3.761, 4.584, 13.768], [1.068, 2.662, 18.461], [9.26, 8.164, 13.853], [5.158, 4.98, 14.873], [8.79, 6.24, 11.834], [6.506, 7.695, 16.161], [10.159, 4.255, 20.051], [3.546, 5.196, 18.097], [7.099, 0.447, 16.429], [0.779, 6.701, 12.945], [2.664, 3.852, 14.894], [7.485, 2.159, 17.079], [8.414, 2.554, 20.862], [9.537, 6.069, 13.541], [1.243, 10.203, 17.823], [0.05, 8.644, 15.012], [7.945, 5.874, 14.355], [0.587, 2.952, 15.153], [7.294, 0.043, 11.862], [2.076, 1.295, 17.915], [6.037, 9.438, 15.813], [1.734, 1.803, 16.125], [0.271, 4.303, 16.374], [3.259, 2.494, 21.107], [9.64, 2.068, 15.386], [3.732, 1.086, 18.566], [2.78, 6.034, 16.834], [1.7, 8.0, 20.034], [7.267, 3.495, 15.941], [3.965, 6.978, 19.394], [4.452, 9.707, 16.398], [5.917, 9.557, 14.108]]}, "structure_after_r2SCAN": {"cell_angstrom": [10.5, 10.5, 31.0], "elements": "O O O Si O O O Si Si Si O O O O Si O O O O O O O O O O Si Si O O O Si Si O Si O O Si O O O Si Si Si O Si O O Si O O O O O O O O Si O Si O O Si Si O Si O Si Si O Si O O O Hf O O Hf O O Hf O O O Hf O O Hf Hf Hf O O Hf Hf O O O Hf Hf O O O O O O O Hf O Hf Hf Hf O O O O O O O Hf O O Hf O O Hf O Hf O O O Hf Hf O Hf O O O O O O O O Hf Hf O W O O O O O O W O O O W O W O W O W O W W O O O O O O O O O O O", "tags": "10011101101011011000001010011010111000100000101001110010001011000011011122122111111212222111221121222212211112121222111122112111111121211222212111111111111111111111111111111111", "positions_angstrom": [[1.632, 0.83, 19.901], [8.244, 7.063, 5.227], [1.873, 1.411, 7.046], [2.076, 4.444, 10.855], [3.524, 6.454, 13.595], [2.049, 5.953, 10.194], [1.326, 9.439, 7.315], [7.365, 6.374, 11.048], [10.044, 2.824, 9.655], [7.905, 9.722, 8.522], [7.446, 2.634, 12.231], [9.821, 8.393, 6.505], [6.7, 7.852, 11.352], [1.177, 2.248, 13.496], [4.308, 3.884, 6.435], [2.021, 0.345, 11.949], [5.86, 3.121, 10.176], [9.495, 9.501, 8.852], [7.973, 9.884, 5.311], [5.726, 4.216, 5.712], [7.394, 2.097, 5.579], [3.8, 10.243, 7.54], [9.717, 0.905, 12.51], [7.485, 3.846, 7.628], [7.516, 6.008, 9.457], [7.238, 3.66, 6.015], [0.405, 1.994, 6.795], [0.923, 3.326, 10.414], [6.498, 5.172, 11.722], [1.698, 5.361, 7.782], [10.119, 5.759, 16.823], [2.68, 9.256, 8.163], [3.496, 3.906, 10.403], [3.055, 9.713, 11.3], [9.018, 1.779, 10.348], [7.784, 0.582, 7.641], [1.443, 4.853, 6.251], [3.001, 4.612, 5.741], [4.901, 3.441, 12.727], [8.394, 4.509, 5.237], [8.338, 4.94, 8.486], [3.43, 1.327, 7.436], [1.965, 6.646, 8.721], [0.536, 7.417, 8.778], [6.324, 9.463, 11.147], [4.382, 4.26, 8.039], [9.289, 4.232, 9.539], [0.031, 8.687, 7.908], [7.431, 8.528, 7.484], [2.547, 9.603, 9.757], [4.716, 9.83, 11.319], [9.93, 9.125, 16.479], [0.649, 3.451, 6.158], [0.347, 5.81, 5.448], [6.755, 9.736, 9.61], [4.195, 2.248, 6.348], [9.213, 5.822, 5.763], [9.158, 5.789, 7.39], [6.199, 3.567, 11.725], [9.852, 1.128, 5.915], [0.619, 10.253, 14.18], [0.78, 0.784, 12.929], [8.248, 0.815, 6.087], [3.086, 7.684, 8.102], [8.273, 8.459, 6.068], [10.147, 2.132, 8.191], [2.258, 7.428, 13.347], [4.468, 3.291, 9.346], [3.798, 1.894, 8.908], [8.341, 1.33, 11.756], [2.712, 8.396, 12.152], [10.226, 4.451, 13.832], [9.309, 1.022, 23.497], [5.385, 9.859, 24.198], [4.898, 6.153, 21.695], [4.112, 2.716, 25.396], [5.584, 6.18, 23.885], [3.585, 3.597, 17.59], [9.662, 7.934, 23.133], [3.479, 4.593, 21.362], [1.931, 8.143, 14.784], [6.316, 2.611, 18.202], [8.529, 5.664, 17.05], [3.005, 7.742, 25.142], [9.029, 2.326, 18.063], [1.217, 4.392, 23.702], [5.478, 2.646, 23.855], [7.939, 0.98, 25.034], [0.547, 6.389, 23.685], [2.357, 4.525, 12.435], [0.724, 2.231, 21.925], [5.922, 6.274, 19.792], [2.765, 4.395, 25.005], [3.566, 9.697, 25.59], [9.132, 3.843, 23.269], [7.38, 6.781, 22.883], [0.146, 2.59, 23.962], [2.403, 0.82, 21.791], [6.184, 8.128, 24.687], [7.033, 5.967, 25.383], [3.971, 4.3, 23.36], [6.499, 4.365, 23.478], [5.946, 2.405, 21.723], [8.899, 9.501, 24.996], [1.31, 8.337, 24.232], [0.682, 6.247, 20.054], [0.839, 9.867, 21.715], [10.394, 2.211, 20.016], [7.553, 0.888, 21.362], [8.16, 7.601, 24.557], [10.361, 6.631, 15.424], [9.308, 2.649, 25.515], [7.757, 5.746, 20.34], [1.634, 2.725, 25.568], [1.735, 6.151, 25.446], [1.289, 0.734, 24.027], [3.626, 9.769, 21.468], [8.791, 4.485, 21.381], [6.538, 8.042, 20.361], [2.394, 5.073, 19.582], [10.396, 9.83, 23.434], [4.038, 7.77, 23.484], [2.186, 6.249, 21.914], [5.115, 2.187, 19.879], [6.322, 0.036, 25.773], [0.447, 9.532, 19.666], [10.053, 6.018, 21.819], [9.752, 7.928, 19.959], [5.58, 5.657, 17.762], [3.47, 7.806, 21.184], [8.256, 7.773, 21.31], [6.34, 0.607, 19.93], [8.071, 4.293, 24.881], [0.36, 6.337, 18.092], [6.602, 0.918, 23.469], [8.062, 9.588, 22.122], [9.45, 0.365, 20.039], [6.832, 2.732, 25.364], [9.463, 6.026, 24.893], [3.988, 0.92, 23.52], [4.19, 6.008, 25.404], [6.808, 5.699, 16.052], [2.864, 1.116, 25.166], [4.916, 4.32, 19.935], [3.808, 4.618, 13.764], [1.189, 2.692, 18.47], [9.293, 8.185, 13.839], [5.218, 5.02, 14.858], [8.837, 6.256, 11.811], [6.63, 7.748, 16.101], [10.268, 4.283, 20.068], [3.647, 5.263, 18.092], [7.219, 0.501, 16.385], [0.832, 6.753, 12.946], [2.714, 3.9, 14.902], [7.595, 2.207, 17.065], [8.529, 2.582, 20.867], [9.587, 6.097, 13.525], [1.342, 10.214, 17.823], [0.105, 8.657, 14.98], [7.999, 5.904, 14.336], [0.647, 2.968, 15.154], [7.338, 0.05, 11.848], [2.168, 1.31, 17.912], [6.159, 9.491, 15.77], [1.8, 1.832, 16.123], [0.314, 4.317, 16.377], [3.377, 2.51, 21.104], [9.696, 2.09, 15.379], [3.828, 1.141, 18.54], [2.872, 6.112, 16.842], [1.799, 8.03, 20.051], [7.359, 3.55, 15.932], [4.077, 7.01, 19.405], [4.587, 9.742, 16.385], [6.004, 9.621, 14.069]]}, "run_times": ["melt and quench of 2 cells with the learned potential PET-MAD, 64 runs (176 atoms): 2,266 to 5,828 s each on 4 vCPUs (AMD EPYC, Intel Xeon).", "r²SCAN relaxation, 126 runs (176 atoms): 113 to 816 s each on 16 vCPUs (AMD EPYC, Intel Xeon).", "HSE06 single point, 4 runs (176 atoms): 574 to 992 s each on 16 vCPUs (AMD EPYC, Intel Xeon).", "r²SCAN relaxation (176 atoms): 554 s on 16 vCPUs (AMD EPYC)."]}